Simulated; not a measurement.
{"formula": "Zr7Zn", "space_group": "Fm-3m", "property": "optical response and colour of a metal", "method": {"name": "r²SCAN", "program": "dft", "known_error": "In our tests on 21 metals, its reflectance near 633 nm missed the measured one by 4 percentage points in the median, but by 19 to 28 in copper, TiN and AuAl₂, and in an earlier test by 38 in VN."}, "notes": ["The spectrum is that of independent particles, without local fields or spin–orbit coupling. The free electrons' damping isn't calculated, but taken as 0.1 eV. The transitions between bands are smeared by 0.1 eV, and their lifetimes, which would smooth peaks and dips, are left out.", "A reflectance is a flat surface's at normal incidence, and the colour is that of its mirror reflection in daylight. They and ε are means over polarisations. The film is free-standing and has that mean ε, and the sunlight is AM1.5G. The sphere is far smaller than the wavelength, and a value for a range is a mean over photon energy. The dip is the lowest clear local minimum from 390 to 750 nm, and its place is only rough.", "The lowest plasmon is taken as the first energy at which ε₁ rises through zero with an ε₂ under 2, or under 5 if that zero is sharp. The strongest peak of energy loss can lie far higher. Over 8 eV ε₁ often grazes zero, so the plasmon can be many eV wide, and another zero could have counted. Its energy hasn't been tested against measurement."], "caution": "The crystal's structure or ground state is in some doubt; see the notes after the results.", "values": {"unscreened_plasma_energy_of_free_electrons_eV": 3.96, "lowest_plasmon_eV": 16.0, "interband_onset_eV": null, "reflectance_percent": {"450 nm": 52, "550 nm": 51, "633 nm": 65, "650 nm": 68}, "permittivity_at_633_nm": {"ε1": -9.8, "ε2": 14}, "dip_in_reflectance": {"wavelength_nm": 540, "reflectance_percent": 51}, "interband_ε2": {"0.5 eV": 108, "0.75 eV": 72, "1 eV": 43, "1.25 eV": 37, "1.5 eV": 31, "2 eV": 14, "3 eV": 16, "5 eV": 6.1}, "plasmonic_quality_−ε1/ε2_at_633_nm": 0.69, "colour_CIELAB": {"L*": 78, "a*": 7, "b*": 1, "C*": 7}, "sunlight_absorbed_by_an_opaque_piece_percent": 34, "daylight_through_a_10_nm_film_percent": 29, "absorption_of_a_small_sphere_in_water_um2_per_um3": {"400 to 700 nm": 16, "700 to 1350 nm": 3.8}, "mean_interband_ε2_from_800_to_2500_nm": 54}, "structure": {"cell": {"a": 8.92}, "sites": [["Zr", "4a", 0, 0, 0], ["Zr", "24d", 0, 0.25, 0.25], ["Zn", "4b", 0.5, 0.5, 0.5]], "relaxed_in": "r²SCAN", "starting_structure": "a calculated one from the Alexandria database"}, "ground_state": {"method": "r²SCAN", "program": "dft", "energy_above_hull_meV_per_atom": 136, "magnetic_order": "none"}, "notes_on_the_results": {"notes": ["With the transitions between bands, the lowest plasmon lies at 16.00 eV, where the mean ε₁ rises through zero and ε₂, with the free electrons' part, is 0.49.", "Up to 8 eV, the mean ε₂ of the transitions between bands has a local peak of 17 at 2.5 eV. It is already over 1 at 0.3 eV, the lowest energy that is looked at, so no onset is given. A clear window, in which it stays under 1 just above the plasmon, is looked for only where the plasmon lies under 5 eV.", "The absorption of a small sphere of it in water has no strong, clear peak between 0.5 and 5 eV, but rises to 88 μm² per μm³ by 5 eV. The sphere's plasmon needs ε₁ near −3.5 and a small ε₂.", "The remaining notes are on the crystal's structure and ground state.", "Another structure of this formula, one from Alexandria in space group P4/mmm, lies 68 meV per atom below the crystal."]}, "run_times": {"this_property": ["r²SCAN single point with independent-particle optics (8 atoms, 7×7×7 k-mesh, 137 bands, k·p interpolation between the k-points): 63 s on 4 vCPUs (Intel Xeon)."]}}